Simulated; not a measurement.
{"formula": "Ca2GaSn", "space_group": "Amm2", "property": "optical response and colour of a metal", "method": {"name": "r²SCAN", "program": "dft", "known_error": "In our tests on 21 metals, its reflectance near 633 nm missed the measured one by 4 percentage points in the median, but by 19 to 28 in copper, TiN and AuAl₂, and in an earlier test by 38 in VN."}, "notes": ["The spectrum is that of independent particles, without local fields or spin–orbit coupling. The free electrons' damping isn't calculated, but taken as 0.1 eV. The transitions between bands are smeared by 0.1 eV, and their lifetimes, which would smooth peaks and dips, are left out.", "A reflectance is a flat surface's at normal incidence, and the colour is that of its mirror reflection in daylight. They and ε are means over polarisations. The film is free-standing and has that mean ε, and the sunlight is AM1.5G. The sphere is far smaller than the wavelength, and a value for a range is a mean over photon energy. The dip is the lowest clear local minimum from 390 to 750 nm, and its place is only rough.", "The lowest plasmon is taken as the first energy at which ε₁ rises through zero with an ε₂ under 2, or under 5 if that zero is sharp. The strongest peak of energy loss can lie far higher. Over 8 eV ε₁ often grazes zero, so the plasmon can be many eV wide, and another zero could have counted. Its energy hasn't been tested against measurement."], "structure": {"cell": {"a": 4.345, "b": 4.593, "c": 11.36}, "sites": [["Ca", "2a", 0, 0, 0], ["Ca", "2b", 0.5, 0, 0.2784], ["Ga", "2a", 0, 0, 0.7176], ["Sn", "2b", 0.5, 0, 0.5676]], "relaxed_in": "r²SCAN", "starting_structure": "a calculated one from the Materials Project"}, "values": {"unscreened_plasma_energy_of_free_electrons_eV": 2.57, "least_unscreened_plasma_energy_over_polarisations_eV": 1.37, "polarisation_of_plasmon_and_onset": "along b", "lowest_plasmon_eV": 12.38, "interband_onset_eV": 0.33, "reflectance_percent": {"450 nm": 47, "550 nm": 42, "633 nm": 51, "650 nm": 51}, "permittivity_at_633_nm": {"ε1": 3.8, "ε2": 21}, "dip_in_reflectance": {"wavelength_nm": 550, "reflectance_percent": 42}, "interband_ε2": {"0.5 eV": 2.6, "0.75 eV": 9.2, "1 eV": 7.1, "1.25 eV": 9.2, "1.5 eV": 15, "2 eV": 19, "3 eV": 13, "5 eV": 6.4}, "colour_CIELAB": {"L*": 73, "a*": 6, "b*": -3, "C*": 7}, "sunlight_absorbed_by_an_opaque_piece_percent": 54, "daylight_through_a_10_nm_film_percent": 28, "width_of_hyperbolic_range_eV": 0.44, "absorption_of_a_small_sphere_in_water_um2_per_um3": {"400 to 700 nm": 15, "700 to 1350 nm": 5.0}, "mean_interband_ε2_from_800_to_2500_nm": 8.8}, "ground_state": {"method": "r²SCAN", "program": "dft", "energy_above_hull_meV_per_atom": 17, "magnetic_order": "none"}, "notes_on_the_results": {"notes": ["The free electrons' plasma energy is 2.57 eV (1.7 along a, 3.9 along b and 1.4 along c). The plasmon is given for light polarised along b, where the crystal conducts best. That polarisation's ε₁ first rises through zero at 1.13 eV, but with an ε₂ of 6.8 that is too damped to count as a plasmon. The lowest zero that is sharp, or has little loss, is the plasmon at 12.38 eV.", "Up to 8 eV, the mean ε₂ of the transitions between bands has a local peak of 22 at 1.8 eV. For light polarised along b, the ε₂ of the transitions between bands first reaches 1 at 0.33 eV. A clear window, in which it stays under 1 just above the plasmon, is looked for only where the plasmon lies under 5 eV.", "At 633 nm, by axis, ε is −0.35 + 32i along a, 0.18 + 9.9i along b and 11 + 21i along c. Depending on the polarisation, it reflects 61% along a, 42% along b and 50% along c, a contrast of 19 points.", "Between 0.5 and 5 eV, a small sphere of it in water absorbs with its most prominent peak at 2.14 eV, where its cross-section for each volume is 14 μm² per μm³ and ε is 1.6 + 6.4i for the polarisation that absorbs most. By 5 eV that cross-section has risen further, to 70. The sphere's plasmon needs ε₁ near −3.5 and a small ε₂.", "From 0.36 eV to 0.80 eV the crystal is hyperbolic: ε₁ is negative for one polarisation and positive for another, and in both larger in size than ε₂. The loss matters least at 0.45 eV, where ε is 17 + 3.7i along a, −56 + 18i along b and 9.2 + 5.8i along c. Its lower end is set by the positive ε₁, and just beyond it ε is 6.3 + 6.4i along a. Its upper end is set by the negative ε₁, and just beyond it ε is −7.9 + 8.3i along b."]}, "run_times": {"this_property": ["r²SCAN single point with independent-particle optics (4 atoms, 576 k-points, 288-point k-mesh for the optics, 66 bands, k·p interpolation between the k-points): 60 s on 4 vCPUs (AMD EPYC)."]}}